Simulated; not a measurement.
{"subject": "Segregation of Al in place of Mo to the (114)[1-10] symmetric tilt boundary of MoSi2 (C11b)", "series": ["Guests in place of Mo at the (114)[1-10] symmetric tilt boundary of MoSi2 (C11b), in which the guest changes", "Al in place of Mo at the grain boundaries of MoSi2 (C11b), in which the boundary changes"], "method": "Plane-wave PAW r²SCAN, at a cutoff of 450 eV, with no spin–orbit coupling, zero-point energy or entropy. The periodic cell has 144 sites and one guest for every 0.81 nm² of the boundary, 9.1 Å from its images. Its size is fixed, and its second boundary, whose atoms are held, is 12.0 Å away. The learned potential PET-MAD proposed forms at the boundary from 38 starts. r²SCAN relaxed 5 of those forms, mostly the likeliest to be lowest. The perfect crystal, in a cell of 81 sites, was searched likewise. Throughout, the perfect crystal included, the guest replaces one Mo atom. It may prefer another sort of site, which isn't compared here. A guest beside a vacancy wasn't tried, and a large one may lie lower there. Relaxations ran to 0.015 eV/Å, looser than the program's default, on 4 k-points with a Gaussian smearing of 0.25 eV. Each energy is a single point on 29 k-points, at a smearing of 0.15 eV, with a search for lower electronic states, extrapolated to no smearing. In those the program solves a few k-points and interpolates to the rest, which isn't its default, and the search's trials take a coarser mesh. The other cells' meshes are about as dense. The other methods are such single points on r²SCAN's lowest structures, scaled to their own volume of MoSi2: PBEsol (300 eV, lengths × 0.9978) and RPBE (300 eV, lengths × 1.0101). Neighbours are an element's atoms up to 1.25 times as far as its nearest. A segregation energy is a form's energy less that of the guest's lowest form in the perfect crystal, so a negative one means that the boundary binds it. The perfect crystal's lowest form was also relaxed in r²SCAN in a cell of 432 sites. That changes its lowest energy by -0.36 eV in r²SCAN, -0.29 eV in PBEsol and -0.29 eV in RPBE, and the segregation energies count from there. Whether the guest would dissolve or precipitate isn't tested.", "known_errors": "In our tests on 6 cases in conducting compounds, twice the area moved the lowest segregation energy by 0.03 eV on average (3% of the mean size, and at most 0.05 eV), and the change in the work of separation by 0.02 eV on average (2% of the mean size, and at most 0.03 eV). Harder searches on other potentials found a form over 0.05 eV lower, in the bulk or at the boundary, in 1 of 20 random cases, and on the faces in 1 of 20. The wider cells were of NiAl, RuAl and TiN, the searches were in those, ZrN and TaN, and neither had a silicide or an antisite. In MoSi2 and WSi2 a defect's energy can converge slowly with the cell's size. So a weak binding's sign may differ at a lower coverage. ", "lab_check": "Too few measurements could be compared to pass or fail our segregation energies in conducting compounds. Against the only one, a loosely measured free energy in NiAl, r²SCAN bound the guest too strongly, by 438% of the measured size.", "clean_boundary": {"method": "r²SCAN", "crystal": "C11b", "disorientation_deg": 81.73, "energy_J_m2": 1.927, "excess_volume_A": 0.18, "work_of_separation_J_m2": 3.55, "roomiest_hole_radius_A": 2.0, "roomiest_hole_radius_in_the_bulk_A": 1.73, "repeat_in_coincidence_cells": 1, "found_by": "A search of 1,201 trials on interatomic potentials, ranked by the learned PET-MAD, varied the grains' slide, the boundary's number of atoms and its repeat, at the crystal's composition. r²SCAN relaxed the lowest candidates, and this is the lowest of those that ended soundly, or the simplest that ties with it."}, "in_the_perfect_crystal": [{"form": "in place of Mo", "r²SCAN": {"site_without_the_guest": {"neighbours": "10 Si at a mean 2.60 Å and 4 Mo at a mean 3.20 Å", "Voronoi_volume_A3": 13.3}, "guest_to_neighbours_A": {"Si": [2.63, 2.63, 2.67, 2.67, 2.67, 2.67, 2.67, 2.67, 2.67, 2.67], "Mo": [3.2, 3.2, 3.2, 3.2]}, "guest_Voronoi_volume_A3": 14.1, "largest_move_of_the_host_A": 0.07, "guest_Bader_charge_e": 2.08}}], "at_the_boundary": [{"form": "in place of Mo, 1.1 Å from the plane (the roomiest site)", "such_places_per_nm2": 3.69, "r²SCAN": {"site_without_the_guest": {"neighbours": "8 Si at a mean 2.57 Å and 5 Mo at a mean 3.27 Å", "Voronoi_volume_A3": 14.4}, "guest_to_neighbours_A": {"Si": [2.48, 2.5, 2.59, 2.69, 2.7, 2.71, 2.78, 2.85], "Mo": [2.95, 2.98, 3.21, 3.4]}, "guest_Voronoi_volume_A3": 15.5, "largest_move_of_the_host_A": 0.22, "guest_Bader_charge_e": 1.87, "segregation_energy_eV": -1.44}}, {"form": "in place of Mo, 0.5 Å from the plane", "such_places_per_nm2": 3.69, "r²SCAN": {"site_without_the_guest": {"neighbours": "10 Si at a mean 2.65 Å and 4 Mo at a mean 3.29 Å", "Voronoi_volume_A3": 14.2}, "guest_to_neighbours_A": {"Si": [2.54, 2.55, 2.62, 2.68, 2.7, 2.74, 2.77, 2.79, 2.88, 3.1], "Mo": [2.9, 2.92, 3.42, 3.61]}, "guest_Voronoi_volume_A3": 15.1, "largest_move_of_the_host_A": 0.2, "guest_Bader_charge_e": 1.91, "segregation_energy_eV": -1.33}}, {"form": "in place of Mo, 2.1 Å from the plane", "such_places_per_nm2": 3.69, "r²SCAN": {"site_without_the_guest": {"neighbours": "9 Si at a mean 2.60 Å and 5 Mo at a mean 3.22 Å", "Voronoi_volume_A3": 14.0}, "guest_to_neighbours_A": {"Si": [2.57, 2.58, 2.65, 2.71, 2.71, 2.71, 2.77, 2.8, 2.81], "Mo": [2.85, 3.08, 3.1, 3.34, 3.49]}, "guest_Voronoi_volume_A3": 15.0, "largest_move_of_the_host_A": 0.31, "guest_Bader_charge_e": 1.8, "segregation_energy_eV": -1.19}}, {"form": "in place of Mo, 2.6 Å from the plane", "such_places_per_nm2": 3.69, "r²SCAN": {"site_without_the_guest": {"neighbours": "10 Si at a mean 2.64 Å and 4 Mo at a mean 3.21 Å", "Voronoi_volume_A3": 13.9}, "guest_to_neighbours_A": {"Si": [2.56, 2.58, 2.63, 2.68, 2.69, 2.71, 2.72, 2.8, 2.8, 3.05], "Mo": [3.0, 3.12, 3.29, 3.31]}, "guest_Voronoi_volume_A3": 14.9, "largest_move_of_the_host_A": 0.16, "guest_Bader_charge_e": 1.98, "segregation_energy_eV": -0.86}}, {"form": "in place of Mo, 3.5 Å from the plane (the tightest site)", "such_places_per_nm2": 3.69, "r²SCAN": {"site_without_the_guest": {"neighbours": "10 Si at a mean 2.61 Å and 4 Mo at a mean 3.20 Å", "Voronoi_volume_A3": 13.4}, "guest_to_neighbours_A": {"Si": [2.6, 2.63, 2.66, 2.67, 2.67, 2.68, 2.7, 2.72, 2.72, 2.98], "Mo": [3.12, 3.17, 3.19, 3.22]}, "guest_Voronoi_volume_A3": 14.5, "largest_move_of_the_host_A": 0.31, "guest_Bader_charge_e": 2.0, "segregation_energy_eV": -0.39}}], "lowest_form": {"segregation_energy_eV": {"r²SCAN": -1.44, "PBEsol": -1.35, "RPBE": -1.31}, "agreement": "The methods agree on the sign. In r²SCAN, PBEsol and RPBE the boundary binds the guest. They span 0.13 eV, or 9% of the largest."}, "cohesion": {"method": "The cell is parted at the weakest cut that was found for the clean boundary (others may be as weak) by 13 Å of vacuum, with a dipole correction, and relaxed. The change in the work of separation is the guest's energy on the faces less that in its lowest form at the boundary (Rice and Wang's measure), so a positive one strengthens it and a negative one embrittles it. This is ideal brittle parting, with no plasticity, and it matters only as far as the guest gathers there. r²SCAN relaxed 2 of the potential's forms on the faces.", "lab_check": "Too few measurements could be compared to pass or fail our changes to cohesion in conducting compounds. r²SCAN had the right sign for 0 of 2 guests that mechanical tests find to strengthen NiAl's boundaries, or for 2 of 2 with the guest left where the cut finds it. No other compound was checked.", "doubts": ["Some of these results are doubtful; see the notes after them."], "with_the_guest_in_its_lowest_form_on_or_just_under_either_face": {"form": "0.8 Å beyond the outermost plane of a face that ends in Mo and Si, with one Mo site left empty on the other face", "r²SCAN": {"site_without_the_guest": {"neighbours": "6 Si at a mean 2.51 Å and 2 Mo at a mean 3.18 Å"}, "guest_to_neighbours_A": {"Si": [2.51, 2.7, 3.07], "Mo": [2.72, 2.74, 2.79]}, "largest_move_of_the_host_A": 0.58, "guest_Bader_charge_e": 1.03, "change_in_work_function_eV": 0.5, "segregation_energy_eV": -3.49}}, "with_the_guest_left_where_that_cut_finds_it": "the same form", "notes_on_the_results": {"doubts": ["In r²SCAN, on the faces, the cell without the guest is magnetic, which may be an artefact.", "So its faces are metastable, and the value of a guest that disturbs them is unsure by up to about 0.4 eV."]}}, "structure": {"about": "The lowest form at the boundary, relaxed in r²SCAN, in Å, from the guest outwards. The boundary is normal to z.", "cell": [[6.792, -5.982, 0.0], [6.792, 5.982, 0.0], [0.0, 0.0, 24.034]], "atoms": "Al 0.00 0.00 0.00; Si 2.13 0.85 -0.95; Si -1.31 -1.70 1.28; Si -0.52 2.51 0.39; Si -0.26 -2.60 -0.62; Si -0.29 1.74 -2.05; Si -0.30 -0.89 -2.55; Si 1.46 -0.65 2.28; Si -2.58 0.83 -0.89; Mo 1.71 1.83 1.56; Mo 1.94 -1.68 -1.53; Mo -0.73 0.11 3.12; Mo -2.54 -1.70 -1.48; Mo -2.86 1.92 1.61; Si -3.14 -0.56 2.08; Si -0.71 2.63 2.76; Si 3.27 -1.67 1.36; Si 1.78 -3.49 0.37; Si 1.98 0.02 -3.47; Si 2.01 3.47 -0.56; Mo 4.30 0.03 -0.04; Si -2.56 0.01 -3.46; Si -2.54 3.47 -0.58; Mo 2.00 2.56 -2.94; Mo -0.54 -4.09 1.58; Si -0.67 -2.44 3.65; Si -2.76 -3.53 0.38; Si 1.54 0.98 4.13; Mo -0.29 4.25 -1.53; Mo -0.29 0.86 -4.44; Mo -0.29 -3.43 -2.97; Si 1.00 4.27 1.39; Si 1.58 -3.35 2.77; Mo -2.56 2.56 -2.94; Mo -4.77 0.05 -0.03; Mo 3.78 0.14 3.19; Si 4.25 -0.83 -2.47; Si 4.29 1.70 -2.02; Si 1.98 -2.56 -3.93; Mo 1.56 -1.59 4.64; Si -2.99 0.97 4.10; Si -0.28 3.43 -3.93; Si -2.96 -3.36 2.76; Si -0.28 -1.72 -4.98; Si -0.26 -5.21 -0.89; Si 1.58 3.54 3.67; Si -2.54 -2.56 -3.93; Si -4.82 -0.83 -2.45; Si -4.82 1.69 -2.01; Si -0.72 1.82 5.16; Si -0.71 -0.74 5.58; Mo -2.98 -1.59 4.58; Si 3.85 -2.44 3.67; Si 1.98 1.70 -5.42; Mo -5.29 0.12 3.17; Mo 4.25 0.86 -4.46; Si -2.56 1.70 -5.42; Si 5.90 -0.59 2.10; Mo 1.98 -0.86 -5.93; Mo -0.71 4.39 4.61; Mo -2.54 -0.86 -5.93; Si -0.71 -5.01 4.12; Mo -4.81 0.85 -4.45; Si 3.82 1.82 5.16; Si 4.24 -1.71 -4.96; Si 1.55 0.13 6.62; Si 1.55 -4.17 5.16; Si 3.82 -0.73 5.61; Mo 1.55 2.69 6.09; Si -0.29 0.01 -6.88; Si -0.28 -4.29 -5.43; Si -0.29 2.56 -6.44; Mo -0.72 -3.29 6.09; Si -4.81 -1.71 -4.96; Si -2.98 0.12 6.61; Mo -2.98 2.68 6.09; Si 6.51 0.01 -3.46; Si 1.97 -3.42 -6.44; Mo -0.72 0.97 7.56; Si 1.55 -2.45 7.09; Si -5.24 -0.74 5.59; Si -2.56 -3.42 -6.44; Mo -0.28 5.12 -5.93; Mo -0.29 -2.57 -7.41; Si -0.71 3.54 7.08; Si -2.98 -2.45 7.08; Si 4.24 0.01 -6.88; Si 1.98 0.86 -7.92; Si -0.71 -1.60 8.10; Si -2.54 0.86 -7.92; Mo 1.97 3.42 -7.41; Si -4.81 0.01 -6.88; Mo 3.81 0.97 7.57; Mo -2.56 3.42 -7.41; Si 1.94 -1.72 -8.37; Si 1.55 1.81 8.57; Si -2.59 -1.72 -8.37; Si 6.08 0.13 6.61; Mo -0.25 1.69 -8.86; Si 3.81 -1.60 8.11; Mo 1.55 -0.73 9.06; Si -2.98 1.81 8.57; Mo -5.24 0.97 7.57; Si -0.32 -0.82 -9.27; Si 1.55 4.38 8.11; Si -0.33 4.26 -8.37; Si -0.28 -5.12 -7.92; Si -0.71 -4.17 8.57; Mo -2.98 -0.73 9.06; Si -0.71 2.66 9.57; Mo 4.28 1.69 -8.86; Si -0.72 0.13 10.01; Mo -4.78 1.69 -8.85; Si 4.21 -0.82 -9.27; Si 1.55 -3.33 9.57; Si 2.15 2.43 -9.94; Si -4.84 -0.82 -9.27; Mo -0.71 5.25 9.06; Si -2.38 2.43 -9.94; Si -0.11 -3.55 -9.94; Si -2.98 -3.32 9.57; Mo 1.82 -0.04 -10.43; Si 3.81 0.13 10.01; Mo -2.71 -0.04 -10.43; Mo -0.70 -2.44 10.51; Si -1.96 -2.44 -10.68; Mo 1.56 3.54 10.51; Si 2.57 -2.44 -10.68; Si 0.30 3.54 -10.68; Si 1.55 1.03 11.12; Si -5.25 0.13 10.01; Mo 3.83 -2.44 10.51; Si -2.98 1.03 11.12; Si 1.52 -1.63 11.43; Si -0.50 -0.65 -11.65; Si -3.01 -1.63 11.43; Mo -0.74 1.77 12.00; Si -0.71 -4.95 11.12; Mo 6.34 -0.04 -10.43; Si -0.74 4.35 11.43; Si 4.03 -0.65 -11.65; Si -5.03 -0.65 -11.65; Mo 3.79 1.77 12.00; Mo 1.52 -4.21 12.00"}, "run_times": ["relaxations with the learned potential PET-MAD, which propose the guest's sites, 3 runs (81 to 144 atoms): 62 to 174 s each on 16 vCPUs (AMD EPYC).", "r²SCAN relaxation, 11 runs (81 to 144 atoms): 60 to 983 s each on 8 vCPUs (AMD EPYC, Intel Xeon).", "r²SCAN single point, with a search for lower electronic states, in the DFT code, 4 runs (81 atoms): 231 to 518 s each on 8 vCPUs (AMD EPYC, Intel Xeon).", "PBEsol stresses of the perfect crystal, for its lattice, in the DFT code (3 atoms): 20 s on 16 vCPUs (AMD EPYC).", "PBEsol single point, with a search for lower electronic states, in the DFT code, 4 runs (81 atoms): 78 to 136 s each on 8 vCPUs (AMD EPYC, Intel Xeon).", "RPBE stresses of the perfect crystal, for its lattice, in the DFT code (3 atoms): 19 s on 16 vCPUs (AMD EPYC).", "RPBE single point, with a search for lower electronic states, in the DFT code, 4 runs (81 atoms): 99 to 141 s each on 8 vCPUs (AMD EPYC).", "r²SCAN single point, with a search for lower electronic states, in the DFT code, 4 runs (144 to 432 atoms): 26 to 109 s each on one H100.", "r²SCAN single point, with a search for lower electronic states, in the DFT code, 5 runs (144 atoms): 665 to 930 s each on 16 vCPUs (Intel Xeon).", "PBEsol single point, with a search for lower electronic states, in the DFT code, 2 runs (144 atoms): 111 to 358 s each on 16 vCPUs (AMD EPYC, Intel Xeon).", "PBEsol single point, with a search for lower electronic states, in the DFT code, 2 runs (144 atoms): 15 to 22 s each on one H200.", "RPBE single point, with a search for lower electronic states, in the DFT code, 2 runs (144 atoms): 306 to 610 s each on 16 vCPUs (Intel Xeon).", "RPBE single point, with a search for lower electronic states, in the DFT code, 3 runs (144 to 432 atoms): 26 to 32 s each on one H100.", "r²SCAN relaxation, in which at least one calculation stopped for want of memory, 4 runs: 1,444 to 5,396 s each on 8 vCPUs (AMD EPYC, Intel Xeon).", "r²SCAN relaxation, 4 runs (144 atoms): 629 to 2,712 s each on 16 vCPUs (Intel Xeon).", "r²SCAN single point, with a search for lower electronic states, in the DFT code, in which at least one calculation stopped for want of memory: 405 s on 16 vCPUs (Intel Xeon).", "r²SCAN single point, with a search for lower electronic states, in the DFT code (144 atoms): 2,634 s on 32 vCPUs (Intel Xeon).", "RPBE single point, with a search for lower electronic states, in the DFT code (144 atoms): 39 s on one H200.", "rev-vdW-DF2 stresses of the perfect crystal, for its lattice, in the DFT code (3 atoms): 36 s on 16 vCPUs (Intel Xeon).", "rev-vdW-DF2 single point, with a search for lower electronic states, in the DFT code, 2 runs (81 atoms): 112 to 273 s each on 8 vCPUs (AMD EPYC, Intel Xeon).", "r²SCAN relaxation (432 atoms): 21 s on one H100.", "PBEsol single point, with a search for lower electronic states, in the DFT code, 2 runs (432 atoms): 27 to 35 s each on one H100.", "rev-vdW-DF2 single point, with a search for lower electronic states, in the DFT code, 2 runs (432 atoms): 34 to 42 s each on one H100."]}